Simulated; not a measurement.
{"material": "amorphous SiO₂/largely crystalline HfO₂ with an oxide layer of 75% Ta and 25% Gd", "family": "dipole layers between amorphous silica and largely crystalline hafnia", "design": {"dopant": "Gd", "codopant": "Ta", "share": 75}, "added_cations_1e14_per_cm2": {"Gd": 1.81, "Ta": 5.44}, "method": "Learned potentials made this structure. NEP89 quenched the two films, and PET-MAD relaxed them, and then, with every mass set to 25 u, melted the middle of the stack at 5000 K, held it at 3200 K for 4.5 ps, cooled it to 1400 K in 9 ps and then to 100 K, and relaxed it. r²SCAN in VASP at 420 eV (PAW, Γ point, dipole correction) then relaxed it for up to 12 steps, towards 0.12 eV/Å. Atoms tagged 0 stayed where the potentials put them, and those tagged 2 moved as one body. A threshold shift is the vacuum step of a blank, which is the same stack with a layer of HfO₂, less this stack's. The learned potential is poor for open 4f shells, so it melted Y in place of Gd, and only the DFT relaxation tells the two apart. There Gd is trivalent, with its 4f electrons held in the core, so their levels are left out of the gap. Our DFT code has no PAW file of Eu, Gd or Yb with 4f in the core, so VASP calculated these cells. The undoped ones are our DFT code's.", "check_against_measurements": "This method missed its check: for six elements, differences between mean shifts were 0.32 V off, where 0.25 was allowed and predicting no change gives 0.44. That supports a large change's direction, and not its size. The other quantities are unchecked. Measured with Gd alone, in other stacks: about −0.35 V from a cap of unknown dose, though +0.11 V without the gate's silicon overlayer (Caraveo-Frescas et al., Applied Physics Letters, 2012).", "limits": "There is no silicon channel, gate metal or fixed charge, and the layer was put at the interface by hand. The potentials have no explicit long-range electrostatics. PET-MAD's energies favour large dipoles more than r²SCAN's do, so it probably exaggerates differences between layers. The slab's free faces can set its gap. The melt's height is fixed by an assumed volume for each oxide, which the added thickness mostly repeats.", "note": "This is one small glass. Its step scatters from glass to glass by 0.6 to 1.2 V, depending on the layer, so only the mean of many is a prediction. A state's shares are of its weight inside VASP's PAW spheres, and another division would give other shares.", "zero_of_the_shifts": "The blank only adds HfO₂ to HfO₂, which should shift nothing, yet its vacuum step lies 0.26 ± 0.05 V from that of the stack with no layer, for an unknown cause. So the zero of these shifts is unsure by about that much, and those from the blank were mostly more negative than the measured ones. This layer's mean shift is negative from the blank and positive from the stack with no layer, so the calculation doesn't show which way it moves a threshold.", "threshold_shift_of_all_cells_V": {"mean": -0.2, "standard_error": 0.069, "cells": 125, "mean_from_the_stack_with_no_layer": 0.067}, "r2SCAN": {"vacuum_step_hafnia_less_silica_eV": -1.215, "slab_gap_eV": 3.937, "highest_filled_state_shares": {"Si": 0.0, "O": 0.93, "Hf": 0.05, "Gd": 0.01, "Ta": 0.01}, "lowest_empty_state_shares": {"Si": 0.01, "O": 0.14, "Hf": 0.09, "Gd": 0.02, "Ta": 0.74}, "threshold_shift_V": -0.052, "largest_force_left_eV_per_angstrom": 0.112, "dopants": {"Gd": {"effective_coordination_number": 6.41, "oxygen_bond_angstrom": 2.337, "share_of_its_oxygens_on_Si": 0.07, "share_of_its_oxygens_on_Hf": 0.86}, "Ta": {"effective_coordination_number": 4.9, "oxygen_bond_angstrom": 1.94, "share_of_its_oxygens_on_Si": 0.22, "share_of_its_oxygens_on_Hf": 0.67}}, "Si_O_Si_bridges": 41, "oxygens_on_one_Si": 14, "O_O_bonds": 0}, "structure_from_the_learned_potentials": {"cell_angstrom": [10.5, 10.5, 30.0], "elements": "Si O Si O O O O O O Si O O Si O O O Si O O O Si O O O Si O O O O O Si O Si Si Si Si Si Si O O O O O Si Si O O O Si O O Si O Si Si O O Si O Si O O O O Si O O O O O Si O O O O Hf O O O O Hf O O Hf O Hf Hf O O O O O Hf O Hf O Hf O Hf Hf Hf O Hf O Hf O Hf O Hf O O Hf O O Hf O Hf O O O O O O Hf Hf Hf Hf O O O O Hf O O O O O O O O O Hf O O Gd O O O O O Ta O O Ta O O Ta O O O O Gd Ta O Ta O O O Ta O", "tags": "11010110011110111000000011111010111100011100100100101001100110111001000112222112122212121111211211121212221122211211221112111221122222221111221211111111111111111111111111", "positions_angstrom": [[5.906, 4.728, 13.854], [5.965, 3.372, 12.949], [9.562, 9.841, 6.676], [6.74, 8.414, 13.423], [8.583, 8.67, 6.068], [7.886, 1.8, 10.478], [3.34, 7.191, 12.983], [3.155, 3.699, 8.231], [9.185, 4.072, 5.972], [2.45, 4.285, 10.91], [3.37, 0.165, 10.034], [6.605, 4.634, 15.328], [6.641, 8.482, 9.74], [2.905, 9.26, 7.964], [5.116, 8.838, 9.31], [5.766, 3.173, 10.253], [3.554, 9.178, 9.416], [1.441, 1.63, 7.667], [7.373, 2.01, 6.151], [2.531, 6.176, 7.681], [7.741, 3.559, 6.602], [5.068, 5.57, 7.961], [2.299, 7.861, 5.741], [6.284, 1.317, 8.422], [0.398, 4.72, 18.21], [1.517, 3.256, 10.005], [0.885, 7.892, 12.308], [3.63, 3.559, 11.719], [9.66, 0.351, 11.568], [8.574, 0.166, 7.693], [7.174, 7.261, 12.394], [7.752, 3.458, 8.258], [0.503, 4.402, 13.161], [6.945, 2.493, 9.354], [5.079, 2.862, 11.709], [7.996, 0.428, 11.372], [7.122, 0.737, 7.166], [2.515, 6.272, 6.064], [0.587, 4.054, 7.687], [2.294, 5.683, 15.591], [7.437, 0.479, 12.875], [3.228, 5.447, 10.072], [2.121, 0.061, 5.763], [1.067, 1.28, 6.098], [10.055, 7.284, 13.101], [4.037, 5.784, 5.587], [10.129, 0.573, 5.764], [2.802, 8.199, 10.486], [3.575, 5.255, 8.516], [0.416, 9.106, 7.188], [6.624, 5.859, 12.988], [7.108, 8.424, 6.767], [10.278, 5.742, 13.645], [5.492, 5.781, 6.401], [1.964, 9.177, 6.638], [6.54, 7.354, 10.883], [1.391, 3.547, 14.186], [1.657, 3.068, 8.403], [7.347, 8.009, 8.327], [3.312, 0.55, 11.58], [8.779, 7.205, 12.097], [6.373, 9.893, 6.608], [1.415, 4.941, 11.927], [4.704, 1.278, 11.935], [2.454, 8.181, 12.073], [0.985, 2.749, 5.389], [1.237, 5.369, 5.516], [7.428, 9.735, 10.428], [6.233, 7.219, 6.135], [6.572, 4.59, 6.074], [0.334, 4.105, 6.086], [4.744, 1.519, 18.06], [4.896, 6.856, 16.094], [2.325, 8.231, 22.791], [0.562, 3.298, 24.606], [4.074, 7.117, 23.077], [5.819, 5.711, 22.592], [9.993, 9.089, 17.734], [2.601, 6.829, 18.98], [7.578, 0.491, 24.542], [4.187, 8.16, 19.206], [4.07, 3.302, 24.604], [0.568, 0.488, 24.548], [4.067, 1.866, 23.079], [0.856, 0.379, 13.959], [0.574, 7.114, 23.084], [6.689, 10.063, 14.585], [7.566, 3.3, 24.602], [2.284, 2.887, 16.984], [0.429, 6.241, 17.802], [8.039, 9.842, 19.602], [9.809, 1.622, 18.879], [9.316, 4.45, 24.179], [7.315, 6.91, 21.017], [5.809, 5.476, 20.538], [2.312, 0.454, 22.594], [9.044, 5.998, 20.518], [3.55, 1.888, 14.667], [0.734, 7.953, 18.932], [2.316, 4.449, 24.179], [2.353, 0.162, 20.424], [5.818, 2.982, 22.784], [2.507, 5.598, 20.476], [4.066, 5.741, 24.545], [0.564, 1.864, 23.077], [4.08, 8.549, 24.606], [3.043, 3.687, 15.311], [4.165, 6.874, 20.958], [5.819, 4.451, 24.173], [7.573, 8.55, 24.604], [5.824, 8.234, 22.782], [3.36, 2.809, 18.83], [0.508, 9.449, 20.44], [9.317, 5.71, 22.598], [8.266, 2.964, 19.222], [2.457, 9.218, 18.813], [9.327, 9.702, 24.175], [9.327, 8.232, 22.79], [7.504, 4.428, 20.473], [9.721, 4.482, 19.368], [0.598, 6.631, 20.801], [0.578, 8.547, 24.611], [4.117, 4.309, 20.191], [2.94, 0.036, 14.881], [9.59, 0.365, 20.505], [7.569, 1.866, 23.073], [5.826, 9.699, 24.174], [3.856, 1.685, 20.648], [0.666, 1.505, 21.09], [5.821, 0.457, 22.592], [7.565, 5.743, 24.551], [7.574, 7.117, 23.078], [4.07, 0.491, 24.547], [2.315, 2.978, 22.794], [9.322, 0.457, 22.587], [2.31, 5.706, 22.596], [1.722, 4.256, 19.131], [5.429, 6.253, 18.712], [4.222, 9.596, 20.553], [10.41, 3.613, 17.152], [0.568, 5.739, 24.556], [2.325, 9.7, 24.179], [7.791, 1.731, 20.83], [9.316, 2.984, 22.785], [5.953, 0.392, 19.948], [9.083, 7.456, 19.221], [4.629, 3.91, 16.999], [1.936, 1.381, 18.884], [7.078, 4.026, 17.808], [6.464, 1.51, 15.484], [6.15, 5.678, 16.969], [4.333, 5.0, 14.214], [4.791, 9.831, 14.971], [3.373, 6.947, 14.915], [9.824, 1.2, 16.156], [7.508, 6.906, 17.196], [7.952, 8.685, 18.022], [9.692, 8.228, 14.307], [7.813, 9.5, 16.272], [5.975, 8.963, 18.496], [7.17, 1.571, 18.247], [10.357, 9.635, 15.677], [0.612, 1.773, 17.313], [2.983, 9.752, 12.567], [6.045, 2.442, 16.979], [2.338, 8.477, 15.231], [10.037, 3.155, 12.619], [1.732, 0.336, 16.444], [0.309, 1.418, 12.563], [1.971, 1.46, 11.762]]}, "structure_after_r2SCAN": {"cell_angstrom": [10.5, 10.5, 30.0], "elements": "Si O Si O O O O O O Si O O Si O O O Si O O O Si O O O Si O O O O O Si O Si Si Si Si Si Si O O O O O Si Si O O O Si O O Si O Si Si O O Si O Si O O O O Si O O O O O Si O O O O Hf O O O O Hf O O Hf O Hf Hf O O O O O Hf O Hf O Hf O Hf Hf Hf O Hf O Hf O Hf O Hf O O Hf O O Hf O Hf O O O O O O Hf Hf Hf Hf O O O O Hf O O O O O O O O O Hf O O Gd O O O O O Ta O O Ta O O Ta O O O O Gd Ta O Ta O O O Ta O", "tags": "11010110011110111000000011111010111100011100100100101001100110111001000112222112122212121111211211121212221122211211221112111221122222221111221211111111111111111111111111", "positions_angstrom": [[5.99, 4.741, 13.779], [6.016, 3.362, 12.91], [9.562, 9.841, 6.676], [6.826, 8.388, 13.4], [8.583, 8.67, 6.068], [7.899, 1.821, 10.478], [3.425, 7.222, 12.934], [3.155, 3.699, 8.231], [9.185, 4.072, 5.972], [2.469, 4.297, 10.91], [3.329, 0.211, 9.993], [6.73, 4.678, 15.232], [6.678, 8.537, 9.732], [2.905, 9.26, 7.964], [5.17, 8.966, 9.305], [5.776, 3.204, 10.222], [3.592, 9.23, 9.394], [1.441, 1.63, 7.667], [7.373, 2.01, 6.151], [2.531, 6.176, 7.681], [7.741, 3.559, 6.602], [5.068, 5.57, 7.961], [2.299, 7.861, 5.741], [6.284, 1.317, 8.422], [0.487, 4.752, 18.1], [1.521, 3.278, 10.005], [0.955, 7.907, 12.256], [3.66, 3.575, 11.707], [9.719, 0.402, 11.589], [8.574, 0.166, 7.693], [7.241, 7.261, 12.334], [7.752, 3.458, 8.258], [0.537, 4.443, 13.172], [6.952, 2.498, 9.349], [5.108, 2.876, 11.679], [8.06, 0.452, 11.366], [7.122, 0.737, 7.166], [2.515, 6.272, 6.064], [0.587, 4.054, 7.687], [2.386, 5.692, 15.53], [7.478, 0.478, 12.861], [3.24, 5.458, 10.068], [2.121, 0.061, 5.763], [1.067, 1.28, 6.098], [10.103, 7.32, 13.026], [4.037, 5.784, 5.587], [10.129, 0.573, 5.764], [2.887, 8.216, 10.457], [3.575, 5.255, 8.516], [0.416, 9.106, 7.188], [6.702, 5.839, 12.874], [7.108, 8.424, 6.767], [10.34, 5.806, 13.64], [5.492, 5.781, 6.401], [1.964, 9.177, 6.638], [6.553, 7.403, 10.857], [1.453, 3.563, 14.165], [1.657, 3.068, 8.403], [7.347, 8.009, 8.327], [3.327, 0.594, 11.539], [8.843, 7.197, 12.004], [6.373, 9.893, 6.608], [1.449, 4.965, 11.93], [4.743, 1.287, 11.864], [2.523, 8.207, 12.036], [0.985, 2.749, 5.389], [1.237, 5.369, 5.516], [7.525, 9.753, 10.408], [6.233, 7.219, 6.135], [6.572, 4.59, 6.074], [0.334, 4.105, 6.086], [4.811, 1.554, 18.008], [4.985, 6.89, 16.041], [2.409, 8.22, 22.695], [0.646, 3.286, 24.51], [4.158, 7.106, 22.982], [5.904, 5.699, 22.496], [10.088, 9.093, 17.703], [2.694, 6.825, 18.909], [7.662, 0.479, 24.447], [4.257, 8.161, 19.133], [4.154, 3.29, 24.509], [0.653, 0.477, 24.453], [4.152, 1.855, 22.984], [0.994, 0.404, 13.938], [0.658, 7.103, 22.989], [6.775, 10.038, 14.549], [7.65, 3.289, 24.506], [2.429, 2.901, 16.927], [0.531, 6.282, 17.71], [8.138, 9.848, 19.55], [9.891, 1.653, 18.79], [9.401, 4.439, 24.083], [7.399, 6.894, 20.93], [5.893, 5.479, 20.458], [2.397, 0.442, 22.498], [9.122, 5.981, 20.433], [3.634, 1.92, 14.573], [0.814, 7.951, 18.895], [2.4, 4.438, 24.084], [2.421, 0.149, 20.349], [5.902, 2.97, 22.688], [2.594, 5.595, 20.389], [4.151, 5.73, 24.45], [0.648, 1.852, 22.981], [4.165, 8.538, 24.51], [3.135, 3.707, 15.249], [4.254, 6.865, 20.874], [5.903, 4.44, 24.078], [7.658, 8.539, 24.508], [5.909, 8.222, 22.687], [3.428, 2.802, 18.797], [0.585, 9.466, 20.367], [9.401, 5.699, 22.503], [8.345, 2.972, 19.135], [2.526, 9.212, 18.747], [9.411, 9.691, 24.079], [9.412, 8.22, 22.695], [7.576, 4.43, 20.365], [9.772, 4.514, 19.216], [0.686, 6.61, 20.714], [0.663, 8.535, 24.516], [4.199, 4.313, 20.105], [3.059, 0.066, 14.83], [9.674, 0.392, 20.422], [7.654, 1.855, 22.977], [5.911, 9.688, 24.079], [3.916, 1.68, 20.59], [0.749, 1.511, 21.004], [5.906, 0.446, 22.496], [7.649, 5.731, 24.456], [7.658, 7.106, 22.983], [4.155, 0.479, 24.452], [2.399, 2.967, 22.698], [9.407, 0.445, 22.492], [2.395, 5.694, 22.5], [1.784, 4.271, 19.063], [5.526, 6.243, 18.638], [4.269, 9.58, 20.483], [10.558, 3.636, 17.026], [0.652, 5.728, 24.46], [2.41, 9.688, 24.084], [7.909, 1.746, 20.755], [9.4, 2.973, 22.69], [6.035, 0.387, 19.891], [9.182, 7.45, 19.171], [4.749, 3.946, 16.878], [2.019, 1.382, 18.823], [7.19, 4.026, 17.702], [6.547, 1.478, 15.429], [6.252, 5.69, 16.887], [4.421, 5.021, 14.156], [4.876, 9.804, 14.931], [3.458, 6.976, 14.866], [9.965, 1.174, 16.07], [7.615, 6.918, 17.125], [8.049, 8.687, 17.971], [9.695, 8.31, 14.182], [7.89, 9.495, 16.225], [6.056, 8.955, 18.455], [7.253, 1.584, 18.19], [10.539, 9.572, 15.627], [0.726, 1.791, 17.24], [3.038, 9.784, 12.522], [6.124, 2.449, 16.907], [2.382, 8.503, 15.166], [10.054, 3.21, 12.649], [1.903, 0.371, 16.402], [0.361, 1.476, 12.599], [2.006, 1.518, 11.752]]}, "run_times": ["melt and quench of 2 cells with the learned potential PET-MAD, 64 runs (170 atoms): 2,797 to 6,468 s each on 4 vCPUs (AMD EPYC, Intel Xeon).", "r²SCAN relaxation in VASP, 127 runs (170 atoms): 1,144 to 11,300 s each on 16 vCPUs (AMD EPYC, Intel Xeon).", "HSE06 single point in VASP, 4 runs (170 atoms): 1,618 to 2,633 s each on 16 vCPUs (AMD EPYC)."]}